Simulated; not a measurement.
{"formula": "SrCaPd2Al4", "space_group": "Amm2", "property": "Bader charges", "method": {"name": "r²SCAN, with Bader's analysis of the density", "program": "our DFT code", "known_error": "In our tests on over 100 crystals, our DFT code's and VASP's mean charges of an element differed by 0.01 e in the median, and by about 0.3 e at most, in perchlorates, where our DFT code's match a calculation with all the electrons."}, "notes": ["Sites are numbered by element in the order of the structure's list, and are given only where an element's atoms differ by 0.05 e or more.", "A Bader charge is not an oxidation state: in a salt it's usually smaller, and in an alloy it also counts how the atoms share the space.", "Our own script averages the atoms' charges, and gives any maximum of the density on a bond between two like atoms of a non-metal or metalloid to those atoms.", "Electrons between the atoms, as in an electride, count as an atom's unless the density has a maximum there."], "values": {"mean_charges_e": {"Sr": 1.33, "Ca": 1.39, "Pd": -3.08, "Al": 0.86}, "charges_of_unlike_sites_e": {"Pd1": -2.92, "Pd2": -3.23, "Al1": 0.81, "Al2": 0.91}, "mean_basin_volumes_Å3": {"Sr": 19.5, "Ca": 15.3, "Pd": 34.0, "Al": 17.0}}, "structure": {"cell": {"a": 7.379, "b": 4.231, "c": 10.954}, "sites": [["Sr", "2a", 0, 0, 0], ["Ca", "2b", 0.5, 0, 0.0995], ["Pd", "2a", 0, 0, 0.2722], ["Pd", "2b", 0.5, 0, 0.8285], ["Al", "4c", 0.1934, 0, 0.7234], ["Al", "4c", 0.3132, 0, 0.3729]], "relaxed_in": "r²SCAN", "starting_structure": "a calculated one from the Open Quantum Materials Database"}, "ground_state": {"method": "r²SCAN", "program": "our DFT code", "energy_above_hull_meV_per_atom": 12, "magnetic_order": "none"}, "run_times": {"this_property": ["Our DFT code, r²SCAN single point with Bader charges (8 atoms, 540 k-points): 38 s on 4 vCPUs (AMD EPYC)."]}}